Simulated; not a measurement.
{"material": "amorphous SiO₂/largely crystalline HfO₂ with an oxide layer of 50% Dy and 50% Mg", "family": "dipole layers between amorphous silica and largely crystalline hafnia", "design": {"dopant": "Mg", "codopant": "Dy", "share": 50}, "added_cations_1e14_per_cm2": {"Dy": 3.63, "Mg": 3.63}, "method": "Learned potentials made this structure. NEP89 quenched the two films, and PET-MAD relaxed them, and then, with every mass set to 25 u, melted the middle of the stack at 5000 K, held it at 3200 K for 4.5 ps, cooled it to 1400 K in 9 ps and then to 100 K, and relaxed it. r²SCAN in our DFT code at 500 eV (PAW, Γ point, dipole correction) then relaxed it for up to 12 steps, towards 0.12 eV/Å. Atoms tagged 0 stayed where the potentials put them, and those tagged 2 moved as one body. The undoped stacks' and crystalline oxides' values were calculated beforehand in our DFT code, with the same PAW files. A threshold shift is the vacuum step of a blank, which is the same stack with a layer of HfO₂, less this stack's. The learned potential is poor for open 4f shells, so it melted Y in place of Dy, and only the DFT relaxation tells the two apart. There Dy is trivalent, with its 4f electrons held in the core, so their levels are left out of the gap.", "check_against_measurements": "This method missed its check: for six elements, differences between mean shifts were 0.32 V off, where 0.25 was allowed and predicting no change gives 0.44. That supports a large change's direction, and not its size. The other quantities are unchecked. Measured with Dy alone, in other stacks: about −0.25 V from a 1 nm cap, of which an unknown share reached the interface (Van Elshocht et al., Journal of Vacuum Science and Technology B 27, 209, 2009).", "limits": "There is no silicon channel, gate metal or fixed charge, and the layer was put at the interface by hand. The potentials have no explicit long-range electrostatics. PET-MAD's energies favour large dipoles more than r²SCAN's do, so it probably exaggerates differences between layers. The slab's free faces can set its gap. The melt's height is fixed by an assumed volume for each oxide, which the added thickness mostly repeats.", "note": "This is one small glass. Its step scatters from glass to glass by 0.6 to 1.2 V, depending on the layer, so only the mean of many is a prediction. A state's shares are as our DFT code divides it among the atoms, and another division would give other shares.", "caution": "Some of these results are doubtful; see the notes after them.", "zero_of_the_shifts": "The blank only adds HfO₂ to HfO₂, which should shift nothing, yet its vacuum step lies 0.26 ± 0.05 V from that of the stack with no layer, for an unknown cause. So the zero of these shifts is unsure by about that much, and those from the blank were mostly more negative than the measured ones.", "threshold_shift_of_all_cells_V": {"mean": -0.388, "standard_error": 0.078, "cells": 128, "mean_from_the_stack_with_no_layer": -0.124}, "r2SCAN": {"vacuum_step_hafnia_less_silica_eV": -1.318, "slab_gap_eV": 4.434, "highest_filled_state_shares": {"O": 0.96, "Si": 0.0, "Hf": 0.04, "Mg": 0.0, "Dy": 0.0}, "lowest_empty_state_shares": {"O": 0.41, "Si": 0.0, "Hf": 0.57, "Mg": 0.0, "Dy": 0.02}, "threshold_shift_V": -0.588, "largest_force_left_eV_per_angstrom": 0.082, "dopants": {"Dy": {"effective_coordination_number": 5.23, "oxygen_bond_angstrom": 2.236, "share_of_its_oxygens_on_Si": 0.25, "share_of_its_oxygens_on_Hf": 0.8}, "Mg": {"effective_coordination_number": 4.06, "oxygen_bond_angstrom": 2.006, "share_of_its_oxygens_on_Si": 0.41, "share_of_its_oxygens_on_Hf": 0.82}}, "Si_O_Si_bridges": 40, "oxygens_on_one_Si": 16, "O_O_bonds": 0}, "structure_from_the_learned_potentials": {"cell_angstrom": [10.5, 10.5, 29.0], "elements": "O O O O O Si O Si O O O O Si O Si O Si O Si O O O O Si O Si Si Si O Si O O O Si O Si Si O Si Si O O Si O O Si O Si O O O O O O O Si Si O O O O Si O O O O O O Si O O Si O Hf O O O O Hf Hf O O Hf O O Hf O O Hf O Hf O O O O O Hf O Hf O O O O O O O Hf O O O Hf Hf Hf O O Hf O Hf Hf O O O Hf Hf Hf O O O O O O Hf Hf Hf O O Hf O O O O O O Hf Mg Dy Mg O Dy Dy O O O Mg O Mg Dy O O O O O", "tags": "000101110101011001100000000101101110000000101101110011000101111110111101122221211211221121212222121122221221211221121212221111222112111211111212111111111111111111", "positions_angstrom": [[1.98, 3.914, 8.098], [7.871, 2.614, 8.216], [5.545, 5.747, 6.72], [5.568, 8.485, 10.713], [4.013, 0.08, 6.14], [1.476, 9.928, 17.22], [5.884, 4.867, 10.748], [1.968, 5.003, 11.457], [9.98, 6.447, 5.338], [7.258, 4.565, 13.034], [4.756, 4.007, 8.488], [7.087, 0.91, 11.623], [0.583, 4.335, 8.828], [7.397, 9.778, 9.47], [4.301, 9.203, 11.413], [0.914, 9.46, 9.078], [7.845, 2.907, 6.601], [1.24, 4.277, 12.71], [2.119, 10.391, 9.714], [8.814, 4.104, 6.08], [8.344, 1.584, 5.766], [6.611, 7.559, 8.397], [1.002, 4.284, 5.684], [5.262, 9.753, 6.756], [1.362, 9.98, 6.564], [8.335, 0.04, 6.288], [10.143, 5.045, 6.179], [0.67, 3.535, 14.058], [5.351, 8.254, 6.133], [4.172, 6.538, 15.663], [1.232, 8.662, 16.256], [2.798, 0.661, 8.392], [10.028, 10.187, 14.298], [8.124, 10.494, 10.698], [5.642, 2.275, 13.206], [9.176, 7.733, 5.977], [5.084, 4.227, 6.918], [10.095, 8.07, 7.273], [2.203, 3.553, 6.51], [0.196, 9.522, 7.629], [6.27, 3.27, 6.35], [4.989, 9.603, 8.343], [5.572, 1.528, 11.786], [9.394, 0.018, 7.543], [9.081, 1.148, 10.151], [4.728, 3.93, 10.114], [2.123, 1.965, 6.205], [2.613, 7.528, 13.183], [8.851, 9.559, 11.755], [5.095, 2.386, 10.525], [6.756, 10.362, 6.627], [8.835, 9.25, 5.359], [3.911, 8.408, 12.743], [4.658, 0.201, 11.955], [10.26, 2.956, 9.0], [2.582, 0.539, 6.792], [6.294, 7.138, 6.85], [3.146, 9.26, 10.31], [7.734, 7.048, 6.169], [2.951, 6.774, 14.556], [8.182, 3.572, 10.69], [7.389, 4.853, 11.392], [8.166, 6.204, 11.176], [2.309, 6.502, 11.955], [1.675, 0.734, 10.993], [10.331, 5.324, 7.781], [3.311, 4.302, 10.839], [0.894, 5.073, 10.23], [8.796, 2.61, 9.542], [0.069, 2.114, 13.553], [3.7, 4.014, 6.102], [6.114, 8.829, 9.238], [2.055, 4.688, 18.862], [1.82, 7.294, 22.134], [5.317, 0.611, 23.662], [0.069, 0.924, 21.835], [5.316, 3.418, 23.6], [10.496, 7.02, 18.109], [8.82, 2.044, 22.129], [5.491, 1.106, 17.884], [9.636, 7.016, 13.593], [1.817, 0.611, 23.657], [3.554, 3.492, 19.461], [8.576, 8.094, 15.952], [5.321, 8.671, 23.608], [5.32, 7.295, 22.138], [5.338, 7.566, 20.066], [7.336, 10.336, 17.805], [3.57, 9.96, 23.233], [3.732, 2.219, 17.903], [0.071, 9.962, 23.231], [8.787, 2.218, 20.014], [3.569, 0.925, 21.842], [8.82, 5.859, 23.659], [5.314, 5.857, 23.661], [7.073, 8.703, 21.656], [10.292, 8.389, 14.886], [0.069, 6.177, 21.84], [8.72, 3.427, 16.498], [10.03, 2.327, 17.583], [1.818, 5.858, 23.655], [3.569, 6.178, 21.839], [1.816, 3.418, 23.594], [7.068, 6.179, 21.846], [9.975, 4.273, 14.942], [3.562, 3.448, 21.644], [0.066, 4.707, 23.224], [0.096, 10.038, 18.184], [0.069, 8.698, 21.653], [8.797, 9.886, 19.886], [3.018, 2.095, 15.896], [3.565, 4.708, 23.226], [5.318, 2.043, 22.132], [8.578, 4.505, 18.437], [2.672, 9.63, 18.25], [7.07, 9.961, 23.238], [1.906, 3.465, 15.101], [1.818, 2.043, 22.126], [6.961, 8.902, 19.53], [1.822, 8.669, 23.603], [8.818, 3.42, 23.598], [0.064, 3.449, 21.641], [6.605, 8.948, 16.075], [6.116, 3.742, 14.691], [8.92, 0.858, 18.528], [5.216, 10.057, 19.322], [7.067, 3.452, 21.646], [7.069, 0.929, 21.848], [8.821, 8.67, 23.611], [1.882, 2.326, 20.056], [3.549, 6.716, 17.136], [7.067, 4.709, 23.23], [6.923, 3.602, 19.523], [10.378, 8.442, 19.53], [6.75, 7.828, 17.881], [8.824, 0.612, 23.659], [3.741, 8.652, 19.584], [5.063, 10.292, 16.459], [5.306, 4.607, 19.22], [1.87, 7.661, 19.938], [7.202, 2.374, 17.843], [3.578, 8.702, 21.652], [8.651, 7.395, 19.925], [8.82, 7.297, 22.139], [8.617, 5.513, 14.143], [1.454, 0.378, 13.129], [9.112, 7.648, 11.865], [1.642, 0.817, 16.472], [0.227, 3.554, 19.395], [8.435, 0.907, 13.627], [4.758, 5.052, 15.229], [6.897, 10.16, 14.475], [7.79, 2.428, 15.098], [1.898, 6.465, 18.056], [5.134, 2.318, 15.786], [5.156, 0.641, 14.544], [8.404, 6.546, 17.612], [7.573, 5.006, 15.84], [5.4, 7.579, 15.376], [1.401, 8.59, 13.366], [3.216, 0.963, 14.277], [5.462, 2.152, 19.938]]}, "structure_after_r2SCAN": {"cell_angstrom": [10.5, 10.5, 29.0], "elements": "O O O O O Si O Si O O O O Si O Si O Si O Si O O O O Si O Si Si Si O Si O O O Si O Si Si O Si Si O O Si O O Si O Si O O O O O O O Si Si O O O O Si O O O O O O Si O O Si O Hf O O O O Hf Hf O O Hf O O Hf O O Hf O Hf O O O O O Hf O Hf O O O O O O O Hf O O O Hf Hf Hf O O Hf O Hf Hf O O O Hf Hf Hf O O O O O O Hf Hf Hf O O Hf O O O O O O Hf Mg Dy Mg O Dy Dy O O O Mg O Mg Dy O O O O O", "tags": "000101110101011001100000000101101110000000101101110011000101111110111101122221211211221121212222121122221221211221121212221111222112111211111212111111111111111111", "positions_angstrom": [[1.98, 3.914, 8.098], [7.871, 2.614, 8.216], [5.545, 5.747, 6.72], [5.606, 8.442, 10.68], [4.013, 0.08, 6.14], [1.556, 9.66, 16.948], [5.782, 4.706, 10.8], [1.971, 4.861, 11.425], [9.98, 6.447, 5.338], [7.212, 4.591, 13.006], [4.756, 4.007, 8.488], [7.097, 0.817, 11.528], [0.583, 4.335, 8.828], [7.412, 9.777, 9.369], [4.326, 9.107, 11.394], [0.914, 9.46, 9.078], [7.845, 2.907, 6.601], [1.2, 4.114, 12.629], [2.136, 10.371, 9.705], [8.814, 4.104, 6.08], [8.344, 1.584, 5.766], [6.611, 7.559, 8.397], [1.002, 4.284, 5.684], [5.262, 9.753, 6.756], [1.362, 9.98, 6.564], [8.335, 0.04, 6.288], [10.143, 5.045, 6.179], [0.628, 3.396, 13.973], [5.351, 8.254, 6.133], [4.219, 6.32, 15.611], [1.345, 8.382, 15.994], [2.798, 0.661, 8.392], [10.013, 9.914, 14.223], [8.165, 10.449, 10.593], [5.58, 2.28, 12.999], [9.176, 7.733, 5.977], [5.084, 4.227, 6.918], [10.095, 8.07, 7.273], [2.203, 3.553, 6.51], [0.196, 9.522, 7.629], [6.27, 3.27, 6.35], [4.989, 9.603, 8.343], [5.578, 1.436, 11.652], [9.394, 0.018, 7.543], [9.112, 1.138, 10.125], [4.681, 3.782, 10.082], [2.123, 1.965, 6.205], [2.71, 7.364, 13.145], [8.908, 9.475, 11.609], [5.071, 2.206, 10.346], [6.756, 10.362, 6.627], [8.835, 9.25, 5.359], [4.0, 8.262, 12.716], [4.718, 0.087, 11.954], [10.26, 2.956, 9.0], [2.582, 0.539, 6.792], [6.294, 7.138, 6.85], [3.146, 9.217, 10.319], [7.734, 7.048, 6.169], [2.977, 6.614, 14.551], [8.154, 3.53, 10.701], [7.311, 4.81, 11.36], [8.001, 6.178, 11.008], [2.462, 6.301, 11.953], [1.686, 0.715, 10.973], [10.331, 5.324, 7.781], [3.244, 4.064, 10.793], [0.891, 5.082, 10.222], [8.795, 2.608, 9.54], [0.043, 1.944, 13.529], [3.7, 4.014, 6.102], [6.123, 8.829, 9.214], [2.115, 4.234, 18.433], [1.882, 6.794, 21.737], [5.38, 0.111, 23.264], [0.132, 0.424, 21.438], [5.379, 2.918, 23.202], [10.527, 6.676, 17.672], [8.883, 1.544, 21.732], [5.506, 0.689, 17.542], [9.805, 6.79, 13.254], [1.88, 0.111, 23.26], [3.598, 3.058, 19.126], [8.561, 7.505, 15.503], [5.383, 8.171, 23.211], [5.383, 6.795, 21.741], [5.442, 7.1, 19.692], [7.374, 9.949, 17.382], [3.633, 9.46, 22.836], [3.756, 1.785, 17.608], [0.134, 9.462, 22.834], [8.847, 1.766, 19.64], [3.631, 0.426, 21.444], [8.882, 5.359, 23.262], [5.377, 5.358, 23.264], [7.136, 8.203, 21.259], [10.373, 8.09, 14.654], [0.132, 5.678, 21.442], [8.726, 3.106, 16.232], [10.048, 1.942, 17.209], [1.88, 5.358, 23.258], [3.631, 5.678, 21.442], [1.878, 2.918, 23.197], [7.131, 5.679, 21.449], [9.924, 4.17, 14.811], [3.625, 2.948, 21.247], [0.129, 4.207, 22.827], [0.127, 9.7, 17.832], [0.131, 8.198, 21.256], [8.825, 9.459, 19.489], [3.037, 1.915, 15.662], [3.628, 4.208, 22.828], [5.38, 1.544, 21.735], [8.639, 4.093, 18.195], [2.673, 9.388, 18.067], [7.133, 9.461, 22.84], [1.848, 3.33, 15.038], [1.88, 1.543, 21.728], [6.968, 8.499, 19.192], [1.885, 8.169, 23.206], [8.88, 2.92, 23.201], [0.127, 2.949, 21.244], [6.691, 8.626, 15.752], [6.091, 3.567, 14.565], [8.952, 0.449, 18.138], [5.239, 9.554, 18.888], [7.13, 2.952, 21.249], [7.132, 0.429, 21.451], [8.883, 8.17, 23.214], [1.922, 1.879, 19.667], [3.666, 6.7, 17.152], [7.13, 4.209, 22.833], [6.972, 3.161, 19.176], [10.43, 8.056, 19.15], [6.814, 7.467, 17.528], [8.886, 0.112, 23.262], [3.793, 8.026, 18.989], [5.063, 9.898, 16.102], [5.347, 4.162, 18.892], [1.907, 7.163, 19.524], [7.248, 1.966, 17.498], [3.64, 8.202, 21.254], [8.745, 6.958, 19.555], [8.883, 6.797, 21.742], [8.555, 5.566, 14.124], [1.425, 0.221, 13.058], [9.128, 7.52, 11.624], [1.712, 0.535, 16.163], [0.276, 3.111, 19.029], [8.488, 0.674, 13.452], [4.646, 4.764, 15.329], [6.935, 9.91, 14.21], [7.749, 2.225, 14.795], [1.877, 6.034, 17.746], [5.158, 2.016, 15.556], [5.142, 0.366, 14.276], [8.427, 6.135, 17.363], [7.503, 4.697, 15.746], [5.465, 7.232, 15.144], [1.49, 8.426, 13.238], [3.222, 0.852, 14.025], [5.519, 1.68, 19.559]]}, "notes_on_the_results": {"known_limit": "Where our DFT code holds a lanthanide's 4f shell in the core, it uses pslibrary's PAW files with an added f projector. That projector was set by agreement with VASP, so a repeat in VASP isn't wholly independent. "}, "run_times": ["melt and quench of 2 cells with the learned potential PET-MAD, 64 runs (162 atoms): 2,444 to 7,464 s each on 4 vCPUs (AMD EPYC, Intel Xeon).", "r²SCAN relaxation in our DFT code, 128 runs (162 atoms): 111 to 1,557 s each on 16 vCPUs (AMD EPYC, Intel Xeon).", "HSE06 single point in our DFT code, 4 runs (162 atoms): 434 to 1,188 s each on 16 vCPUs (AMD EPYC, Intel Xeon)."]}